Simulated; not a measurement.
{"formula": "TbCuAs2", "space_group": "P4/nmm", "property": "optical response and colour of a metal", "method": {"name": "r²SCAN", "program": "our DFT code", "known_error": "In our tests on 21 metals, its reflectance near 633 nm missed the measured one by 4 percentage points in the median, but by 19 to 28 in copper, TiN and AuAl₂, and in an earlier test by 38 in VN."}, "notes": ["The spectrum is that of independent particles, without local fields or spin–orbit coupling. The free electrons' damping isn't calculated, but taken as 0.1 eV. The transitions between bands are smeared by 0.1 eV, and their lifetimes, which would smooth peaks and dips, are left out.", "A reflectance is a flat surface's at normal incidence, and the colour is that of its mirror reflection in daylight. They and ε are means over polarisations. The film is free-standing and has that mean ε, and the sunlight is AM1.5G. The sphere is far smaller than the wavelength, and a value for a range is a mean over photon energy. The dip is the lowest clear local minimum from 390 to 750 nm, and its place is only rough.", "r²SCAN puts the filled d bands of Cu too high, so any transitions from them begin too low, in a true metal by some tenths of an eV. The 4f electrons of Tb are held in the core, so every transition from or to them is missing.", "The lowest plasmon is taken as the first energy at which ε₁ rises through zero with an ε₂ under 2, or under 5 if that zero is sharp. The strongest peak of energy loss can lie far higher. Over 8 eV ε₁ often grazes zero, so the plasmon can be many eV wide, and another zero could have counted. Its energy hasn't been tested against measurement.", "The remaining notes are on the crystal's structure and ground state.", "Tb is calculated as trivalent, with its 4f electrons held in the core, so their moment and levels are left out. Its PAW file is pslibrary's, regenerated with an added f projector that was set by agreement with VASP."], "structure": {"origin_choice": 2, "cell": {"a": 3.889, "c": 9.911}, "sites": [["Tb", "2c", 0.25, 0.25, 0.2638], ["Cu", "2a", 0.75, 0.25, 0], ["As", "2b", 0.75, 0.25, 0.5], ["As", "2c", 0.25, 0.25, 0.8432]], "relaxed_in": "r²SCAN", "starting_structure": "a measured one from the Crystallography Open Database"}, "values": {"unscreened_plasma_energy_of_free_electrons_eV": 5.33, "least_unscreened_plasma_energy_over_polarisations_eV": 1.24, "polarisation_of_plasmon_and_onset": "across c", "lowest_plasmon_eV": 17.12, "interband_onset_eV": null, "reflectance_percent": {"450 nm": 40, "550 nm": 42, "633 nm": 48, "650 nm": 48}, "permittivity_at_633_nm": {"ε1": 2.3, "ε2": 12}, "dip_in_reflectance": {"wavelength_nm": 480, "reflectance_percent": 38}, "interband_ε2": {"0.5 eV": 24, "0.75 eV": 19, "1 eV": 12, "1.25 eV": 11, "1.5 eV": 11, "2 eV": 12, "3 eV": 13, "5 eV": 7.8}, "colour_CIELAB": {"L*": 72, "a*": 5, "b*": 4, "C*": 7}, "sunlight_absorbed_by_an_opaque_piece_percent": 46, "daylight_through_a_10_nm_film_percent": 38, "width_of_hyperbolic_range_eV": 0.97, "absorption_of_a_small_sphere_in_water_um2_per_um3": {"400 to 700 nm": 16, "700 to 1350 nm": 6.2}, "mean_interband_ε2_from_800_to_2500_nm": 15}, "ground_state": {"method": "r²SCAN", "program": "our DFT code", "energy_above_hull_meV_per_atom": 0, "magnetic_order_without_4f_moments": "none"}, "notes_on_the_results": {"notes": ["The free electrons' plasma energy is 5.33 eV (6.5 across c and 1.2 along c). The plasmon is given for light polarised across c, where the crystal conducts best. That polarisation's ε₁ first rises through zero at 2.29 eV, but with an ε₂ of 8.8 that is too damped to count as a plasmon. The lowest zero that is sharp, or has little loss, is the plasmon at 17.12 eV.", "Up to 8 eV, the mean ε₂ of the transitions between bands has local peaks of 27 at 0.6 eV and 15 at 3.9 eV. For light polarised across c, the ε₂ of the transitions between bands is already over 1 at 0.3 eV, the lowest energy that is looked at, so no onset is given. A clear window, in which it stays under 1 just above the plasmon, is looked for only where the plasmon lies under 5 eV.", "At 633 nm, by axis, ε is −3.0 + 12i across c and 13 + 13i along c. Depending on the polarisation, it reflects 51% across c and 42% along c, a contrast of 9 points.", "Between 0.5 and 5 eV, a small sphere of it in water absorbs with its most prominent peak at 2.24 eV, where its cross-section for each volume is 19 μm² per μm³ and ε is −0.82 + 9.0i for the polarisation that absorbs most. By 5 eV that cross-section has risen further, to 62. The sphere's plasmon needs ε₁ near −3.5 and a small ε₂.", "From 0.37 eV to 1.34 eV the crystal is hyperbolic: ε₁ is negative for one polarisation and positive for another, and in both larger in size than ε₂. The loss matters least at 0.84 eV, where ε is −53 + 26i across c and 18 + 9.3i along c. Its lower end is set by the positive ε₁, and just beyond it ε is 12 + 12i along c. Its upper end is set by the negative ε₁, and just beyond it ε is −13 + 13i across c."]}, "run_times": {"this_property": ["Our DFT code, r²SCAN single point with independent-particle optics (8 atoms, 384 k-points, 54 empty bands): 17 min on 4 vCPUs (AMD EPYC)."]}}